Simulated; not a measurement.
{"series": "On bare monoclinic HfO₂(-111), one Hf atom takes one CF₃COO after another", "what_changes": "their number", "about": "These values are gathered from the members' own records, and the series may have further members that aren't given here. A pair of members is compared in the methods that have both. The methods disagree on it if two put it in opposite orders, each by more than any stated margin, and it's otherwise too close to tell if one is within that margin. Signs are counted likewise. A percentage is null where the mean size is within the margin. Agreement between methods doesn't show that they're right.", "quantities": [{"quantity": "the energy to take up the last ligand from its acid, in eV", "methods_and_checks": ["A model of a step in thermal atomic layer etching. Materials and reagents are varied systematically, so this pair needn't be a known or workable etch. Each value is the energy of its equation's right side less the left, so a large positive one is a very unfavourable step. What isn't in square brackets is a gas. Each gas is the one written molecule, though some would condense or form dimers, as those of Al and Ga do strongly. Plane-wave PAW DFT, with no zero-point terms. Learned potentials proposed the structures, r²SCAN+rVV10 converged them, and any other method is a single point on those. RPBE has no dispersion term, so can put a state that dispersion binds, as it does a large adsorbed molecule, far too high. This sort missed our check against whether acetylacetone etches oxide powders continuously, a little or not at all, which tests only an order. Over 9 cases, the energy of an atom's whole removal from one flat face in r²SCAN+rVV10 put 7 of 20 like pairs (35%) in the measured order, where the mark was 75% and chance gives 50%. So these energies alone don't tell which oxides an acid etches. No other acid was tested. Split afterwards, 4 of 6 pairs of one valence were right, but only 3 of the other 14. The likely reason is that these energies lack the entropy of the gas that is used up, and so favour a metal that takes more ligands. With two or more ligands on the atom, one search alone can miss a far lower form. "], "members": [{"member": "1", "note": "[surface] + CF₃COOH → [Hf with 1 CF₃COO, 1 H].", "r²SCAN+rVV10": -3.07, "HSE06-D3(BJ)": -2.98, "rev-vdW-DF2": -2.66, "RPBE": -1.67, "ωB97M-V": -3.15}, {"member": "2", "note": "[Hf with 1 CF₃COO, 1 H] + CF₃COOH → [Hf with 2 CF₃COO, 2 H]. With 2 CF₃COO, 1 of the surface's own O has changed site. That state's energy includes this, on which the methods can differ much. By a learned potential, the surface with 2 CF₃COO on its Hf atom and 2 H on its O atoms is metastable by about 0.8 eV.", "r²SCAN+rVV10": -2.26, "HSE06-D3(BJ)": -2.04, "rev-vdW-DF2": -1.84, "RPBE": -0.51, "ωB97M-V": -2.37}, {"member": "3", "note": "[Hf with 2 CF₃COO, 2 H] + CF₃COOH → [Hf with 3 CF₃COO, 3 H]. With 2 CF₃COO, 1 of the surface's own O has changed site. That state's energy includes this, on which the methods can differ much. With 3 CF₃COO, 1 of the surface's own O has changed site. That state's energy includes this, on which the methods can differ much. With 3 CF₃COO, a ligand is mainly bonded to a neighbouring Hf atom. By a learned potential, the surface with 2 CF₃COO on its Hf atom and 2 H on its O atoms is metastable by about 0.8 eV.", "r²SCAN+rVV10": -2.16, "HSE06-D3(BJ)": -1.95, "rev-vdW-DF2": -1.77, "RPBE": -0.54, "ωB97M-V": -2.21}, {"member": "4", "note": "[Hf with 3 CF₃COO, 3 H] + CF₃COOH → [Hf with 4 CF₃COO, 4 H]. With 3 CF₃COO, 1 of the surface's own O has changed site. That state's energy includes this, on which the methods can differ much. With 3 CF₃COO, a ligand is mainly bonded to a neighbouring Hf atom. With 4 CF₃COO, 1 of the surface's own O has changed site. That state's energy includes this, on which the methods can differ much. With 4 CF₃COO, a ligand is mainly bonded to a neighbouring Hf atom. By a learned potential, the surface with 4 CF₃COO on its Hf atom and 4 H on its O atoms is metastable by about 1.7 eV.", "r²SCAN+rVV10": -1.17, "HSE06-D3(BJ)": -0.98, "rev-vdW-DF2": -0.79, "RPBE": 0.46, "ωB97M-V": -1.16}], "agreement": {"margin": 0.03, "all methods but RPBE": {"on_each_member's_sign": {"agree": 4, "disagree": 0}, "on_each_pair's_order": {"agree": 6, "disagree": 0}}, "all methods": {"on_each_member's_sign": {"agree": 3, "disagree": 1}, "on_each_pair's_order": {"agree": 5, "disagree": 0, "too_close_to_tell": 1}}, "HSE06-D3(BJ) against r²SCAN+rVV10": {"on_each_member's_sign": {"agree": 4, "disagree": 0}, "on_each_pair's_order": {"agree": 6, "disagree": 0}, "mean_difference": 0.177, "mean_absolute_difference_as_percent_of_the_mean_size": 8.2, "mean_absolute_difference_in_changes_between_members_as_percent_of_their_mean_size": 7.1}, "rev-vdW-DF2 against r²SCAN+rVV10": {"on_each_member's_sign": {"agree": 4, "disagree": 0}, "on_each_pair's_order": {"agree": 6, "disagree": 0}, "mean_difference": 0.4, "mean_absolute_difference_as_percent_of_the_mean_size": 18.5, "mean_absolute_difference_in_changes_between_members_as_percent_of_their_mean_size": 2.4}, "ωB97M-V against r²SCAN+rVV10": {"on_each_member's_sign": {"agree": 4, "disagree": 0}, "on_each_pair's_order": {"agree": 6, "disagree": 0}, "mean_difference": -0.0575, "mean_absolute_difference_as_percent_of_the_mean_size": 2.9, "mean_absolute_difference_in_changes_between_members_as_percent_of_their_mean_size": 6.7}, "RPBE against r²SCAN+rVV10": {"on_each_member's_sign": {"agree": 3, "disagree": 1}, "on_each_pair's_order": {"agree": 5, "disagree": 0, "too_close_to_tell": 1}, "mean_difference": 1.6, "mean_absolute_difference_as_percent_of_the_mean_size": 73.9, "mean_absolute_difference_in_changes_between_members_as_percent_of_their_mean_size": 18.3}}}]}